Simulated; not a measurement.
{"formula": "YSnSi", "space_group": "Cmcm", "property": "optical response and colour of a metal", "method": {"name": "r²SCAN", "program": "dft", "known_error": "In our tests on 21 metals, its reflectance near 633 nm missed the measured one by 4 percentage points in the median, but by 19 to 28 in copper, TiN and AuAl₂, and in an earlier test by 38 in VN."}, "notes": ["The spectrum is that of independent particles, without local fields or spin–orbit coupling. The free electrons' damping isn't calculated, but taken as 0.1 eV. The transitions between bands are smeared by 0.1 eV, and their lifetimes, which would smooth peaks and dips, are left out.", "A reflectance is a flat surface's at normal incidence, and the colour is that of its mirror reflection in daylight. They and ε are means over polarisations. The film is free-standing and has that mean ε, and the sunlight is AM1.5G. The sphere is far smaller than the wavelength, and a value for a range is a mean over photon energy. The dip is the lowest clear local minimum from 390 to 750 nm, and its place is only rough.", "The lowest plasmon is taken as the first energy at which ε₁ rises through zero with an ε₂ under 2, or under 5 if that zero is sharp. The strongest peak of energy loss can lie far higher. Over 8 eV ε₁ often grazes zero, so the plasmon can be many eV wide, and another zero could have counted. Its energy hasn't been tested against measurement."], "values": {"unscreened_plasma_energy_of_free_electrons_eV": 5.25, "least_unscreened_plasma_energy_over_polarisations_eV": 3.2, "polarisation_of_plasmon_and_onset": "along c", "lowest_plasmon_eV": 14.59, "interband_onset_eV": null, "reflectance_percent": {"450 nm": 48, "550 nm": 52, "633 nm": 52, "650 nm": 52}, "permittivity_at_633_nm": {"ε1": 0.47, "ε2": 17}, "dip_in_reflectance": {"wavelength_nm": 450, "reflectance_percent": 48}, "interband_ε2": {"0.5 eV": 44, "0.75 eV": 30, "1 eV": 22, "1.25 eV": 21, "1.5 eV": 19, "2 eV": 17, "3 eV": 15, "5 eV": 9.7}, "colour_CIELAB": {"L*": 77, "a*": -1, "b*": 3, "C*": 4}, "sunlight_absorbed_by_an_opaque_piece_percent": 41, "daylight_through_a_10_nm_film_percent": 27, "width_of_hyperbolic_range_eV": 0.0, "absorption_of_a_small_sphere_in_water_um2_per_um3": {"400 to 700 nm": 16, "700 to 1350 nm": 5.7}, "mean_interband_ε2_from_800_to_2500_nm": 26}, "structure": {"cell": {"a": 4.233, "b": 16.718, "c": 3.949}, "sites": [["Y", "4c", 0, 0.095, 0.25], ["Sn", "4c", 0, 0.7415, 0.25], ["Si", "4c", 0, 0.4568, 0.25]], "relaxed_in": "r²SCAN", "starting_structure": "a calculated one from the Alexandria database"}, "ground_state": {"method": "r²SCAN", "program": "dft", "energy_above_hull_meV_per_atom": 41, "magnetic_order": "none"}, "notes_on_the_results": {"notes": ["The free electrons' plasma energy is 5.25 eV (5.4 along a, 3.2 along b and 6.6 along c). The plasmon is given for light polarised along c, where the crystal conducts best. That polarisation's ε₁ first rises through zero at 2.74 eV, but with an ε₂ of 11 that is too damped to count as a plasmon. The lowest zero that is sharp, or has little loss, is the plasmon at 14.59 eV.", "For light polarised along c, the ε₂ of the transitions between bands is already over 1 at 0.3 eV, the lowest energy that is looked at, so no onset is given. A clear window, in which it stays under 1 just above the plasmon, is looked for only where the plasmon lies under 5 eV.", "At 633 nm, by axis, ε is 0.24 + 18i along a, 5.4 + 18i along b and −4.2 + 15i along c. Depending on the polarisation, it reflects 52% along a, 48% along b and 56% along c, a contrast of 7 points by the unrounded values.", "The absorption of a small sphere of it in water has no strong, clear peak between 0.5 and 5 eV, but rises to 55 μm² per μm³ by 5 eV. The sphere's plasmon needs ε₁ near −3.5 and a small ε₂.", "From 0.93 eV to 3.45 eV, ε₁ is negative for one polarisation and positive for another, and that is the widest of several such stretches. But to count as hyperbolic it has to be larger in size than ε₂ in both, and no such range is 0.05 eV wide. Within that stretch it comes nearest at 1.24 eV, where ε is −16 + 26i along a, 8.7 + 20i along b and −15 + 22i along c."]}, "run_times": {"this_property": ["r²SCAN single point with independent-particle optics (6 atoms, 448 k-points, 224-point k-mesh for the optics, 80 bands, k·p interpolation between the k-points): 46 s on 4 vCPUs (AMD EPYC)."]}}